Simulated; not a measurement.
{"formula": "Ca2GeS3", "space_group": "Immm", "property": "spin–orbit splittings at the band edges", "method": {"name": "r²SCAN with spin–orbit coupling", "program": "dft", "known_error": "In our tests on 11 semiconductors with no atom heavier than tellurium, r²SCAN's split-off energies were typically 5% under the measured ones (in Carrier and Wei, arXiv:cond-mat/0403409), while its gaps are usually too narrow, and its spin splittings have had only one test against measurement (Sakano et al., arXiv:1205.3005)."}, "notes": ["The bands, and so the gap, were made self-consistent with spin–orbit coupling, with no atom moved.", "The crystal has an inversion, which with time reversal keeps every level twofold, so no band's spins are split.", "Coordinates of k are in the reciprocal axes of the conventional cell.", "The remaining notes are on the crystal's structure and ground state.", "The gap in r²SCAN is typically 20 to 30% too narrow, by our tests."], "values": {"r²SCAN_gap_without_the_coupling_eV": 1.77, "r²SCAN_gap_with_the_coupling_eV": 1.76, "valence_top_at": "near k = (0.11, 0.5, 0.49)", "conduction_bottom_at": "zone-boundary point k = (0.5, 0.5, 0)", "valence_spin_splitting_meV": 0, "valence_spin_splitting_coefficient_α_eV_Å": 0, "conduction_spin_splitting_meV": 0, "conduction_spin_splitting_coefficient_α_eV_Å": 0}, "structure": {"cell": {"a": 3.977, "b": 5.61, "c": 11.949}, "sites": [["Ca", "4i", 0, 0, 0.3341], ["Ge", "2a", 0, 0, 0], ["S", "2d", 0.5, 0, 0.5], ["S", "4j", 0.5, 0, 0.1624]], "relaxed_in": "r²SCAN", "starting_structure": "a calculated one from the Alexandria database"}, "ground_state": {"method": "r²SCAN", "program": "dft", "energy_above_hull_meV_per_atom": 107, "magnetic_order": "none"}, "notes_on_the_results": {"notes": ["Without the coupling, neither edge is a threefold level that lies clear of the other bands, so no split-off energy is given."]}, "run_times": {"this_property": ["r²SCAN+SOC single point with band energies (6 atoms, 64 k-points, with a search for the band edges over many further k-points): 16 s on 16 vCPUs (Intel Xeon)."]}}